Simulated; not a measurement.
{"formula": "Pd4InSn12", "space_group": "Im-3", "property": "plasma frequency and Fermi velocity", "method": {"name": "r²SCAN", "program": "The DFT code and BoltzTraP2 26.3.1", "known_error": "In our tests on 28 metals, its plasma frequencies missed the measured ones by 13% in the median and were mostly too high, most of all in the magnets Fe and FeSn, at 1.7 and 2.6 times the measured."}, "notes": ["BoltzTraP2 interpolated the bands from 518 irreducible k-points. The sums over the Fermi surface are at 300 K, without spin–orbit coupling. The plasma frequency is Drude's, unscreened. All electrons are taken to have one mean free path λ, which isn't calculated. Correlations that make electrons heavier are left out.", "The remaining notes are on the crystal's structure and ground state.", "r²SCAN puts grey tin, the reference for Sn, about 0.1 eV per atom too far below white tin, the metal (against the real difference in Mehl et al., arXiv:2010.07168). So a metal's formation energy can be about 0.1 eV too high for each Sn atom, as our fit to measured intermetallics also finds, with a wide scatter. That changes its energy above the hull only where elemental Sn is a competing phase."], "structure": {"cell": {"a": 9.486}, "sites": [["Pd", "8c", 0.25, 0.25, 0.25], ["In", "2a", 0, 0, 0], ["Sn", "24g", 0, 0.1581, 0.3407]], "relaxed_in": "r²SCAN", "starting_structure": "a calculated one from the Alexandria database"}, "values": {"plasma_frequency_eV": 3.3, "rms_fermi_velocity_1e5_m_per_s": 5.15, "resistivity_times_mean_free_path_1e-16_ohm_m2": 25.3}, "ground_state": {"method": "r²SCAN", "program": "dft", "energy_above_hull_meV_per_atom": 98, "magnetic_order": "none"}, "notes_on_the_results": {"notes": ["On their own k-mesh, these sums have 0.39 states per eV and atom at the Fermi level."]}, "run_times": {"this_property": ["r²SCAN single point with band energies, 9 runs (17 atoms, 5×5×5 k-mesh): from 8 s (bands at 18 k-points) to 72 s (bands at 518 k-points) on 16 vCPUs, summing to 6.3 min.", "BoltzTraP2, band interpolation and Boltzmann transport, 5 runs (17 atoms, 10 bands): from 3 s (18 irreducible k-points) to 9 s (518 irreducible k-points) on 4 vCPUs (AMD EPYC), summing to 25 s.", "Together these used 1.7 vCPU-hours."]}}